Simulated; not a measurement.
{"property": "adsorption energy", "adsorbate": "Hhfac", "adsorbate_name": "hexafluoroacetylacetone (enol)", "adsorbate_formula": "C5H2F6O2", "surface": "bare rutile SnO₂(110)", "series": ["Adsorption of Hhfac on bare oxides, changing the oxide", "Adsorption of Hhfac on the bare (110) faces of rutile oxides, changing the metal", "Adsorption of Hhfac on rutile SnO₂(110), changing how the surface is ended"], "definition": "The energy of the slab with one adsorbate, less those of the relaxed clean slab and the free adsorbate, so that a negative one means binding. It has no zero-point, thermal or spin–orbit term.", "method": "Plane-wave PAW DFT, with a dipole correction and Gaussian smearing of 0.01 eV, extrapolated to none. r²SCAN+rVV10 relaxed the slabs at a cutoff of 570 eV with the Γ point. rev-vdW-DF2, RPBE-D3, HSE06-D3 and ωB97M-V are self-consistent single points on those structures, at 510 eV (570 for ωB97M-V). D3 is the dftd3 library's, with zero damping for RPBE and Becke–Johnson damping for HSE06. The free adsorbate is in a box, at Γ, relaxed from a conformer that the learned potential OrbMol chose. The DFT code's cutoffs are the middle of a smooth edge, and its single points have its search for lower electronic states. The slab's runs have no spin, and that with the adsorbate was tested for a magnetic state.", "slab": "The slab was cut from the bulk crystal, with 4 trilayers, of which the lowest 2 are held. Its back is bare and relaxed. Its cell has 96 O and 48 Sn, and one adsorbate on one side, which is 0.78 per nm².", "search": "The learned potential PET-MAD with D3 and another learned potential proposed poses from 240 starts and 48 further moves. DFT took a few steps in 12 trials, and went on to relax 4. The search was for the whole molecule, and didn't look for its reactions, whose products may lie much lower. Starts were put in contact, so a barrier may lie between the gas and a structure here.", "known_errors": "Against 25 measured energies of small molecules on bare MgO, TiO₂ and ZnO, r²SCAN+rVV10 passed our check. It missed them by 0.12 eV on average (20% of their mean), always binding too strongly, and changes between like cases by 0.08 eV (23%). The other methods' errors in the energies were 9% in rev-vdW-DF2, 17% in RPBE-D3, 24% in HSE06-D3 and 19% in ωB97M-V. None of those adsorbates had F, so this case counts as unchecked. In 76 adsorptions of molecules on silicon and, less often, its oxide and nitride, mostly weak ones, the mean differences from our values corrected to CCSD(T) were 8% (0.05 eV) for r²SCAN+rVV10, 10% for rev-vdW-DF2, 12% for ωB97M-V, 15% for RPBE-D3 and 17% for HSE06-D3. In 70 random cases, two searches that were at least as thorough as this one differed by over 0.05 eV in five (by up to 1.2 eV, or about 50%), and in a sixth only one of them found a minimum with the molecule whole. So a lower structure is missed in a few per cent or more. In 25 cases, 1.3 to 2 times the area moved the energy by 0.02 eV on average (1%), and 0.19 at most. In 27 cases on nine crystalline faces, a slab half as thick again moved it by 0.01 eV on average (1%) and 0.08 at most, but on rutile TiO₂(110) the thickness moved it by up to 0.3 eV (12%).", "notes": ["Binding on this face changes with the number of layers. On the bare slab, split water is bound about 0.1 eV (6%) more weakly than with five or six."], "adsorption_energy_eV": {"r²SCAN+rVV10": -2.49, "rev-vdW-DF2": -1.76, "RPBE-D3": -1.21, "HSE06-D3": -2.34, "ωB97M-V": -2.77}, "agreement": "The 5 functionals agree on the sign. They span 1.56 eV, or 63% of r²SCAN+rVV10's value.", "lower_product_from_another_start": {"about": "So in r²SCAN+rVV10 the whole adsorbate is at best metastable. The barrier to this wasn't calculated and may be high, and other products may lie lower.", "binding": "It is split into C5HF6O2 (bonded to the surface's Sn) and H (bonded to the surface's O). Within the adsorbate 1 O–H bond opened.", "energy_from_the_same_zero_eV": {"r²SCAN+rVV10": -3.24, "rev-vdW-DF2": -2.51, "RPBE-D3": -2.15, "HSE06-D3": -3.05, "ωB97M-V": -3.42}}, "log10_of_the_desorption_rate_per_s": {"about": "Only an estimate, which takes the binding energy for the barrier. Its prefactor of 1e16 per second is assumed, and could be off by two or three powers of ten. Each 0.1 eV of error in the energy is about another, and r²SCAN+rVV10 mostly binds too strongly, so the true rate is probably higher, and may lie outside the range. A reaction may come first.", "150 °C": {"r²SCAN+rVV10": -14, "range_over_the_functionals": [-17, 2]}, "300 °C": {"r²SCAN+rVV10": -6, "range_over_the_functionals": [-8, 5]}}, "in_r²SCAN+rVV10": {"geometry": {"about": "A bond here is a distance within 0.4 Å of the sum of two covalent radii, or 0.3 Å with H.", "binding": "1 of its O is bonded to 1 Sn of the surface; 1 of its C is bonded to 1 O of the surface; 1 of its F is bonded to 1 Sn of the surface. It donates 1 hydrogen bond.", "bonds_to_the_surface": {"adsorbate O (which had bonds to 1 C) to surface Sn (which had bonds to 5 O)": {"ang": [2.03], "bond_index_ICOBI": [0.52]}, "adsorbate C (which had bonds to 2 C and 1 O) to surface O (which had bonds to 2 Sn)": {"ang": [1.47], "bond_index_ICOBI": [0.83]}, "adsorbate F (which had bonds to 1 C) to surface Sn (which had bonds to 5 O)": {"ang": [2.3], "bond_index_ICOBI": [0.19]}}, "hydrogen_bonds_ang": [{"adsorbate O–H···O": 1.74}], "height_of_its_lowest_O_over_the_outermost_O_ang": 0.64, "its_most_changed_bonds_free_and_adsorbed_ang": {"C–C": [[1.363, 1.495], [1.428, 1.343], [1.518, 1.546], [1.541, 1.514]], "C–F": [[1.345, 1.467], [1.345, 1.318], [1.324, 1.308], [1.337, 1.351]], "C–O": [[1.233, 1.316], [1.307, 1.366]]}, "angles_free_and_adsorbed_deg": {"at its bonded C": [[112.7, 122.9, 124.4], [110.3, 110.6, 111.4]]}, "largest_move_in_the_slab_but_for_H_ang": {"Sn": 0.21}, "shortest_distance_to_its_periodic_images_ang": 5.71}, "parts_of_the_energy_eV": {"straining_the_slab": 1.15, "straining_the_adsorbate": 2.9, "between_its_periodic_images_without_the_slab": -0.02, "joining_the_two_in_those_shapes": -6.52}, "rVV10's_term_within_the_whole_eV": -0.72, "bader_charges_e": {"net_on_the_adsorbate's_atoms": -0.19, "at_its_closest_bonds_before_and_after": {"adsorbate O (which had bonds to 1 C)": [-1.15, -1.24], "adsorbate C (which had bonds to 2 C and 1 O)": [0.7, 1.1], "surface O (which had bonds to 2 Sn)": [-1.22, -1.2], "adsorbate F (which had bonds to 1 C)": [-0.66, -0.65]}}, "dipole_of_the_free_adsorbate_debye": 0.79, "shift_of_the_vacuum_level_on_adsorption_eV": -0.11, "other_relaxed_structures": [{"binding": "1 of its O is bonded to 1 Sn of the surface; 1 of its C is bonded to 1 O of the surface; 1 of its F is bonded to 1 Sn of the surface.", "closest_bonds": ["adsorbate O (which had bonds to 1 C) to surface Sn (which had bonds to 5 O), 2.07 Å", "adsorbate C (which had bonds to 2 C and 1 O) to surface O (which had bonds to 2 Sn), 1.45 Å"], "energy_from_the_same_zero_eV": -2.32}, {"binding": "1 of its C is bonded to 1 O of the surface; 2 of its O are each bonded to 1 Sn of the surface.", "closest_bonds": ["adsorbate C (which had bonds to 2 C and 1 O) to surface O (which had bonds to 2 Sn), 1.42 Å", "adsorbate O (which had bonds to 1 C) to surface Sn (which had bonds to 5 O), 2.14 Å"], "energy_from_the_same_zero_eV": -2.07}], "structure": {"about": "In Å, from the slab's nearest atom, with z along the outward normal.", "cell_ang": [[11.709, 0.0, 0.0], [4.018, 10.997, 0.0], [0.0, 0.0, 34.0]], "adsorbate": ["O -1.86 2.50 0.65", "C -2.24 1.49 1.41", "C -1.49 0.47 1.85", "C -0.06 0.31 1.43", "O 0.64 1.45 1.72", "C 0.59 -0.92 2.11", "F 1.87 -1.04 1.69", "F -0.04 -2.06 1.79", "F 0.59 -0.80 3.43", "C -3.69 1.53 1.82", "F -3.99 0.84 2.90", "F -4.19 2.74 1.91", "F -4.50 0.87 0.79", "H -1.93 -0.29 2.48", "H 1.55 1.44 1.33"], "nearest_atoms_of_the_slab": ["O 0.00 0.00 0.00", "O 2.63 1.69 -0.01", "Sn -1.91 2.65 -1.37", "Sn -4.54 0.82 -1.51", "Sn 1.38 0.88 -1.33", "O -2.51 0.65 -1.43", "O 0.18 2.54 -1.42", "O -1.29 4.62 -1.29", "O -3.97 2.76 -1.38", "O -6.59 0.92 -1.28", "O -5.14 -1.13 -1.29", "O -2.62 -1.91 0.01", "O -6.45 3.58 0.04", "O 2.50 -0.89 -1.30", "O -0.09 -2.70 -1.25", "O -3.84 5.40 0.02", "Sn -1.38 -1.04 -1.25", "Sn -5.13 4.47 -1.15", "Sn 3.97 2.67 -1.14", "Sn 1.94 -2.85 -1.55"]}}, "orbital_levels_from_the_vacuum_eV": {"about": "A thin slab's edges differ from a thick crystal's, and may be those of either face. An empty level within 1.2 eV of the vacuum is left out.", "r²SCAN+rVV10": {"clean_slab_over_the_whole_zone": {"highest_filled": -7.83, "lowest_empty": -6.4}, "free_adsorbate": {"highest_filled": -7.6, "lowest_empty": -3.84}, "with_the_adsorbate_on_the_mesh": {"highest_filled": -7.12, "lowest_empty": -6.24, "shares_of_those_on_the_adsorbate": [0.85, 0.01]}}, "HSE06": {"clean_slab_over_the_whole_zone": {"highest_filled": -8.64, "lowest_empty": -6.22}, "free_adsorbate": {"highest_filled": -8.16, "lowest_empty": -3.49}, "with_the_adsorbate_on_the_mesh": {"highest_filled": -7.69, "lowest_empty": -6.08, "shares_of_those_on_the_adsorbate": [0.87, 0.01]}}}, "runs_below": "They are those on the slab with its adsorbate, and any that ran out of memory. The references' had like inputs, and are left out with their warnings. The first steps were stopped after six on purpose, which the DFT code can call a failure.", "run_times": ["relaxations with a learned potential, and not DFT (159 atoms): 57 s on one shared H100.", "search for poses with the learned potential PET-MAD-S 1.6.0 and D3 (159 atoms): 1,540 s on 16 vCPUs (Intel Xeon).", "r²SCAN+rVV10 first steps from several poses in the DFT code, 4 runs (159 atoms): 207 to 1,544 s each on 8 vCPUs (AMD EPYC, Intel Xeon).", "r²SCAN+rVV10 relaxation, 4 runs (159 atoms): 94 to 383 s each on 8 vCPUs (AMD EPYC, Intel Xeon).", "run in the DFT code that needed more memory, 6 runs: 119 to 1,067 s each on 8 vCPUs (AMD EPYC, Intel Xeon).", "r²SCAN+rVV10 single point, 4 runs (159 atoms): 216 to 632 s each on 16 vCPUs (Intel Xeon).", "rev-vdW-DF2 and RPBE single points, 2 runs (159 atoms): 70 to 72 s each on 8 vCPUs (AMD EPYC).", "HSE06 single point, 2 runs (159 atoms): 730 to 841 s each on 8 vCPUs (AMD EPYC, Intel Xeon).", "ωB97M-V single point, 2 runs (159 atoms): 1,365 to 1,949 s each on 16 vCPUs (Intel Xeon)."]}